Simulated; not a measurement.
{"material": "amorphous SiO₂/largely crystalline HfO₂ with an oxide layer of 75% Ti and 25% Sn", "family": "dipole layers between amorphous silica and largely crystalline hafnia", "design": {"dopant": "Sn", "codopant": "Ti", "share": 75}, "added_cations_1e14_per_cm2": {"Sn": 1.81, "Ti": 5.44}, "method": "Learned potentials made this structure. NEP89 quenched the two films, and PET-MAD relaxed them, and then, with every mass set to 25 u, melted the middle of the stack at 5000 K, held it at 3200 K for 4.5 ps, cooled it to 1400 K in 9 ps and then to 100 K, and relaxed it. r²SCAN at 500 eV (PAW, Γ point, dipole correction) then relaxed it for up to 12 steps, towards 0.12 eV/Å. Atoms tagged 0 stayed where the potentials put them, and those tagged 2 moved as one body. The undoped stacks' and crystalline oxides' values were calculated beforehand in the DFT code, with the same PAW files. A threshold shift is the vacuum step of a blank, which is the same stack with a layer of HfO₂, less this stack's.", "check_against_measurements": "This method missed its check: for six elements, differences between mean shifts were 0.32 V off, where 0.25 was allowed and predicting no change gives 0.44. That supports a large change's direction, and not its size. The other quantities are unchecked. No measured shift was compared for Sn. Measured with Ti alone, in other stacks: about +0.25 V for 1 nm of its oxide (Maeng et al., Applied Physics Letters 96, 082905, 2010).", "limits": "There is no silicon channel, gate metal or fixed charge, and the layer was put at the interface by hand. The potentials have no explicit long-range electrostatics. PET-MAD's energies favour large dipoles more than r²SCAN's do, so it probably exaggerates differences between layers. The slab's free faces can set its gap. The melt's height is fixed by an assumed volume for each oxide, which the added thickness mostly repeats.", "note": "This is one small glass. Its step scatters from glass to glass by 0.6 to 1.2 V, depending on the layer, so only the mean of many is a prediction. A state's shares are as the DFT code divides it among the atoms, and another division would give other shares.", "zero_of_the_shifts": "The blank only adds HfO₂ to HfO₂, which should shift nothing, yet its vacuum step lies 0.26 ± 0.05 V from that of the stack with no layer, for an unknown cause. So the zero of these shifts is unsure by about that much, and those from the blank were mostly more negative than the measured ones. This layer's mean shift is negative from the blank and positive from the stack with no layer, so the calculation doesn't show which way it moves a threshold.", "threshold_shift_of_all_cells_V": {"mean": -0.15, "standard_error": 0.065, "cells": 123, "mean_from_the_stack_with_no_layer": 0.126}, "r2SCAN": {"vacuum_step_hafnia_less_silica_eV": -2.003, "slab_gap_eV": 2.662, "highest_filled_state_shares": {"O": 0.96, "Si": 0.02, "Hf": 0.02, "Ti": 0.01, "Sn": 0.0}, "lowest_empty_state_shares": {"O": 0.21, "Si": 0.01, "Hf": 0.02, "Ti": 0.73, "Sn": 0.03}, "threshold_shift_V": 0.059, "largest_force_left_eV_per_angstrom": 0.067, "dopants": {"Sn": {"effective_coordination_number": 4.75, "oxygen_bond_angstrom": 2.029, "share_of_its_oxygens_on_Si": 0.11, "share_of_its_oxygens_on_Hf": 0.44}, "Ti": {"effective_coordination_number": 4.4, "oxygen_bond_angstrom": 1.892, "share_of_its_oxygens_on_Si": 0.39, "share_of_its_oxygens_on_Hf": 0.61}}, "Si_O_Si_bridges": 38, "oxygens_on_one_Si": 20, "O_O_bonds": 0}, "structure_from_the_learned_potentials": {"cell_angstrom": [10.5, 10.5, 29.0], "elements": "O O O O O Si Si O Si Si Si Si O O O O O O Si O O O Si O Si Si O Si Si O O O O O O Si O O O O Si O O O O Si Si Si O O O Si Si Si O O O O O O O Si O O O Si O O Si Si O O Hf Hf O Hf Hf O Hf O O O O O Hf O O O O Hf O O Hf Hf Hf Hf Hf O Hf O O Hf Hf O O O O O O O O Hf O O Hf O Hf O O O O O Hf O O Hf O O O O O Hf O O O O Hf O Hf O O O Hf O O O O Ti O O Sn O O O O Ti Ti Ti O Ti O Ti O O O Sn O O", "tags": "111000101010110100111100010011000101110011101011010100111101110001110000212121122211121111122121111122212111222222222221211111122122211121121222111111111111111111111111", "positions_angstrom": [[7.696, 0.674, 9.985], [1.304, 7.843, 9.733], [7.432, 9.156, 18.014], [3.056, 2.138, 5.266], [9.836, 2.84, 7.558], [6.588, 8.017, 8.515], [9.654, 6.848, 12.288], [6.633, 6.939, 7.311], [2.826, 8.241, 9.338], [5.746, 5.693, 6.823], [6.409, 4.029, 14.674], [9.728, 3.36, 6.004], [9.612, 9.521, 10.4], [10.093, 5.521, 16.082], [7.892, 8.933, 8.361], [1.291, 0.452, 11.603], [4.562, 0.267, 6.433], [6.863, 2.815, 7.499], [6.759, 7.639, 11.574], [4.106, 2.618, 16.356], [6.468, 1.264, 12.334], [6.686, 7.342, 9.974], [1.737, 2.535, 6.099], [1.404, 1.349, 7.176], [3.181, 6.99, 6.679], [0.72, 6.334, 9.924], [0.522, 5.616, 8.508], [4.098, 9.515, 7.3], [7.808, 1.38, 11.441], [4.291, 9.082, 13.232], [2.936, 9.624, 8.451], [5.341, 8.984, 8.189], [10.031, 4.957, 6.129], [8.912, 0.554, 12.42], [1.696, 6.51, 6.278], [1.194, 1.96, 10.908], [3.71, 8.335, 10.683], [2.976, 6.798, 12.683], [3.284, 7.019, 8.313], [5.412, 4.876, 8.184], [2.455, 2.857, 16.326], [0.166, 1.737, 9.703], [8.061, 7.095, 12.37], [1.871, 3.975, 6.868], [2.486, 2.505, 10.024], [6.883, 3.196, 5.904], [2.582, 5.305, 12.202], [5.283, 1.662, 15.712], [3.531, 8.483, 6.177], [2.122, 4.658, 13.634], [0.426, 2.668, 5.144], [4.098, 7.856, 12.2], [5.512, 3.273, 8.299], [0.095, 1.511, 8.131], [9.828, 6.348, 10.741], [6.591, 9.214, 11.884], [1.714, 5.478, 10.864], [10.199, 5.67, 13.316], [6.562, 4.777, 5.774], [3.87, 1.694, 11.932], [8.34, 2.894, 11.444], [8.657, 10.1, 9.199], [9.449, 0.382, 8.033], [4.343, 6.039, 6.099], [8.344, 2.953, 5.296], [3.888, 2.797, 10.765], [5.219, 2.879, 9.85], [5.437, 6.926, 12.17], [0.892, 5.282, 6.969], [4.426, 1.811, 6.057], [4.299, 2.592, 7.48], [5.72, 2.302, 5.209], [7.463, 1.737, 23.426], [2.393, 0.204, 18.513], [2.21, 0.593, 23.846], [0.38, 8.287, 19.678], [3.962, 1.744, 23.426], [5.972, 9.375, 20.222], [7.594, 2.96, 19.711], [2.207, 5.847, 23.854], [0.46, 2.997, 21.847], [9.21, 8.286, 23.795], [3.759, 6.512, 17.352], [1.544, 6.912, 18.753], [3.819, 2.94, 19.8], [5.715, 0.593, 23.849], [5.99, 5.018, 15.878], [2.063, 1.7, 20.034], [3.998, 4.359, 18.38], [9.135, 5.437, 17.916], [7.22, 1.131, 18.966], [0.458, 5.522, 22.039], [3.958, 6.997, 23.424], [0.553, 3.011, 19.689], [9.211, 9.654, 22.317], [3.654, 8.247, 16.434], [7.403, 7.959, 19.79], [5.746, 3.625, 20.177], [9.372, 3.698, 12.936], [2.226, 4.332, 20.108], [9.208, 5.845, 23.856], [0.46, 1.74, 23.427], [5.712, 9.658, 22.321], [3.93, 9.264, 18.132], [5.71, 5.849, 23.853], [9.131, 8.317, 15.805], [9.613, 1.714, 19.161], [1.93, 9.534, 20.085], [7.463, 0.272, 22.028], [5.71, 3.035, 23.801], [9.211, 3.032, 23.809], [2.209, 9.66, 22.317], [2.207, 8.288, 23.789], [0.459, 8.248, 21.836], [7.461, 6.994, 23.426], [0.459, 0.275, 22.031], [9.21, 4.404, 22.334], [7.47, 2.994, 21.848], [5.706, 8.289, 23.795], [0.461, 4.529, 18.315], [3.961, 8.249, 21.837], [1.622, 7.374, 15.502], [5.616, 5.501, 17.719], [5.675, 0.437, 16.629], [10.453, 10.199, 14.273], [3.461, 2.749, 13.559], [9.47, 2.504, 14.431], [7.465, 8.244, 21.839], [3.959, 5.521, 22.04], [7.667, 4.426, 13.793], [3.964, 0.275, 22.033], [5.71, 4.409, 22.331], [2.212, 3.034, 23.801], [9.229, 4.11, 20.203], [9.237, 6.945, 19.261], [4.641, 1.103, 14.325], [0.458, 6.996, 23.423], [6.156, 6.563, 19.341], [5.653, 10.352, 18.504], [9.209, 0.588, 23.847], [9.14, 9.446, 20.119], [7.462, 5.521, 22.04], [2.207, 4.407, 22.33], [3.962, 2.997, 21.844], [6.648, 2.517, 15.396], [0.059, 8.147, 12.581], [4.228, 1.188, 18.928], [8.93, 0.199, 18.379], [7.14, 10.025, 14.514], [0.195, 9.593, 18.029], [8.741, 0.73, 14.626], [1.814, 2.128, 17.63], [2.112, 4.52, 16.366], [2.233, 9.826, 16.454], [7.567, 6.65, 17.105], [2.275, 5.351, 18.268], [10.376, 9.902, 12.029], [5.811, 10.286, 13.206], [3.675, 4.171, 11.7], [1.014, 5.658, 15.059], [2.038, 2.286, 14.902], [7.401, 8.246, 16.312], [7.518, 4.234, 18.135], [5.025, 3.821, 13.872], [8.957, 0.54, 16.652], [0.438, 9.129, 15.893], [5.555, 8.156, 15.967], [0.676, 2.986, 12.019]]}, "structure_after_r2SCAN": {"cell_angstrom": [10.5, 10.5, 29.0], "elements": "O O O O O Si Si O Si Si Si Si O O O O O O Si O O O Si O Si Si O Si Si O O O O O O Si O O O O Si O O O O Si Si Si O O O Si Si Si O O O O O O O Si O O O Si O O Si Si O O Hf Hf O Hf Hf O Hf O O O O O Hf O O O O Hf O O Hf Hf Hf Hf Hf O Hf O O Hf Hf O O O O O O O O Hf O O Hf O Hf O O O O O Hf O O Hf O O O O O Hf O O O O Hf O Hf O O O Hf O O O O Ti O O Sn O O O O Ti Ti Ti O Ti O Ti O O O Sn O O", "tags": "111000101010110100111100010011000101110011101011010100111101110001110000212121122211121111122121111122212111222222222221211111122122211121121222111111111111111111111111", "positions_angstrom": [[7.723, 0.628, 9.989], [1.341, 7.814, 9.785], [7.672, 8.96, 17.905], [3.056, 2.138, 5.266], [9.836, 2.84, 7.558], [6.588, 8.017, 8.515], [9.692, 6.791, 12.296], [6.633, 6.939, 7.311], [2.848, 8.237, 9.348], [5.746, 5.693, 6.823], [6.496, 3.935, 14.58], [9.728, 3.36, 6.004], [9.655, 9.467, 10.348], [10.258, 5.358, 16.084], [7.892, 8.933, 8.361], [1.376, 0.354, 11.503], [4.562, 0.267, 6.433], [6.863, 2.815, 7.499], [6.802, 7.574, 11.551], [4.225, 2.484, 16.332], [6.55, 1.218, 12.328], [6.723, 7.3, 9.953], [1.737, 2.535, 6.099], [1.404, 1.349, 7.176], [3.181, 6.99, 6.679], [0.751, 6.3, 9.931], [0.522, 5.616, 8.508], [4.098, 9.515, 7.3], [7.888, 1.325, 11.436], [4.36, 8.974, 13.279], [2.936, 9.624, 8.451], [5.341, 8.984, 8.189], [10.031, 4.957, 6.129], [9.01, 0.48, 12.382], [1.696, 6.51, 6.278], [1.269, 1.882, 10.868], [3.758, 8.318, 10.684], [3.026, 6.72, 12.65], [3.284, 7.019, 8.313], [5.412, 4.876, 8.184], [2.584, 2.728, 16.288], [0.186, 1.739, 9.702], [8.097, 7.047, 12.373], [1.871, 3.975, 6.868], [2.544, 2.436, 9.971], [6.883, 3.196, 5.904], [2.624, 5.228, 12.168], [5.398, 1.56, 15.642], [3.531, 8.483, 6.177], [2.182, 4.571, 13.607], [0.426, 2.668, 5.144], [4.146, 7.796, 12.191], [5.512, 3.273, 8.299], [0.095, 1.511, 8.131], [9.862, 6.29, 10.752], [6.625, 9.152, 11.84], [1.743, 5.406, 10.841], [10.256, 5.608, 13.306], [6.562, 4.777, 5.774], [3.928, 1.611, 11.876], [8.457, 2.823, 11.414], [8.678, 10.075, 9.186], [9.449, 0.382, 8.033], [4.343, 6.039, 6.099], [8.344, 2.953, 5.296], [3.934, 2.731, 10.726], [5.274, 2.847, 9.841], [5.48, 6.859, 12.14], [0.892, 5.282, 6.969], [4.426, 1.811, 6.057], [4.299, 2.592, 7.48], [5.72, 2.302, 5.209], [7.69, 1.499, 23.319], [2.638, 0.009, 18.447], [2.437, 0.355, 23.738], [0.584, 8.083, 19.581], [4.189, 1.506, 23.318], [6.194, 9.175, 20.109], [7.802, 2.734, 19.604], [2.434, 5.609, 23.746], [0.687, 2.759, 21.74], [9.437, 8.049, 23.688], [3.937, 6.356, 17.231], [1.77, 6.718, 18.706], [4.056, 2.734, 19.695], [5.942, 0.355, 23.742], [6.157, 4.956, 15.776], [2.306, 1.476, 19.964], [4.229, 4.211, 18.317], [9.34, 5.181, 17.941], [7.426, 0.91, 18.858], [0.684, 5.284, 21.932], [4.185, 6.759, 23.316], [0.794, 2.777, 19.578], [9.438, 9.416, 22.209], [3.839, 8.091, 16.312], [7.625, 7.764, 19.69], [5.967, 3.401, 20.094], [9.477, 3.624, 12.901], [2.453, 4.102, 20.024], [9.435, 5.607, 23.749], [0.686, 1.502, 23.319], [5.938, 9.42, 22.213], [4.132, 9.061, 18.027], [5.937, 5.611, 23.745], [9.322, 8.168, 15.633], [9.823, 1.498, 19.102], [2.141, 9.321, 19.971], [7.69, 0.034, 21.921], [5.936, 2.797, 23.693], [9.438, 2.794, 23.701], [2.436, 9.422, 22.21], [2.434, 8.05, 23.682], [0.686, 8.01, 21.729], [7.688, 6.756, 23.318], [0.686, 0.037, 21.923], [9.437, 4.166, 22.226], [7.696, 2.756, 21.74], [5.933, 8.051, 23.688], [0.693, 4.34, 18.263], [4.188, 8.011, 21.73], [1.766, 7.259, 15.457], [5.786, 5.382, 17.628], [5.816, 0.324, 16.532], [10.624, 10.156, 14.223], [3.517, 2.649, 13.506], [9.543, 2.44, 14.405], [7.692, 8.006, 21.732], [4.186, 5.283, 21.933], [7.734, 4.328, 13.666], [4.19, 0.037, 21.926], [5.937, 4.171, 22.224], [2.439, 2.796, 23.693], [9.44, 3.91, 20.065], [9.458, 6.73, 19.226], [4.714, 1.019, 14.27], [0.685, 6.758, 23.315], [6.35, 6.389, 19.26], [5.871, 10.122, 18.363], [9.436, 0.35, 23.739], [9.353, 9.249, 20.029], [7.689, 5.283, 21.932], [2.434, 4.169, 22.222], [4.189, 2.759, 21.736], [6.738, 2.436, 15.311], [0.101, 8.087, 12.571], [4.468, 0.972, 18.849], [9.13, 0.002, 18.304], [7.259, 9.985, 14.425], [0.348, 9.347, 17.916], [8.892, 0.631, 14.573], [1.972, 2.003, 17.614], [2.288, 4.391, 16.314], [2.416, 9.694, 16.387], [7.828, 6.443, 17.076], [2.489, 5.166, 18.198], [10.455, 9.82, 11.95], [5.903, 10.221, 13.18], [3.715, 4.099, 11.664], [1.135, 5.557, 15.028], [2.126, 2.161, 14.878], [7.635, 7.99, 16.236], [7.691, 4.011, 18.052], [5.07, 3.732, 13.844], [9.17, 0.391, 16.577], [0.607, 9.038, 15.799], [5.774, 7.988, 15.947], [0.805, 2.887, 12.028]]}, "run_times": ["melt and quench of 2 cells with the learned potential PET-MAD, 64 runs (168 atoms): 2,200 to 5,316 s each on 4 vCPUs (AMD EPYC, Intel Xeon).", "r²SCAN relaxation, 128 runs (168 atoms): 105 to 1,274 s each on 16 vCPUs (AMD EPYC, Intel Xeon).", "HSE06 single point, 4 runs (168 atoms): 670 to 1,073 s each on 16 vCPUs (AMD EPYC, Intel Xeon)."]}